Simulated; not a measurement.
{"step": "Co(CO)2* → Co(CO)* + CO*", "face": "CoSi₂(110)", "about": "Part of a network of reactions for the thermal atomic layer deposition of CoSi2 on itself. The slab was cut from the crystal at rev-vdW-DF2's lattice (a = 5.349 Å), and is 7.6 Å thick, with its lowest 60% of atoms held and Co and Si outermost. In rev-vdW-DF2 its surface energy is 16% above that of the lowest face that was tried, (111), at chemical potentials midway between those of the film's equilibria with its two neighbouring solids. In rev-vdW-DF2's tests of this slab with Cl, CO and an adatom, a finer k-mesh than the energies' moved an energy of adsorption by up to 0.03 eV (1.8%), a wider cell (where the site was the same) by 0.02 eV (1.3%), and more held layers by 0.03 eV (1.8%), where the percentages are of those energies' mean size.", "method": "Plane-wave PAW DFT in our DFT code. rev-vdW-DF2 made the structures and vibrations, from starts that learned potentials proposed, and r²SCAN+rVV10, optB88-vdW and RPBE are single points on those structures. optB88-vdW is close kin to rev-vdW-DF2, so their agreement shows little, and RPBE has no dispersion, so it binds large fragments too weakly. A star marks what is adsorbed. Each fragment is alone in its cell on a clean face, where a film that grows is crowded and rough. Energies are electronic, with no zero-point energy unless they say so. The slab is Co30Si60, with its lowest 54 atoms held, in a cell of 1.21 nm² by 25 Å, with a dipole correction. Its k-mesh is 2×2 shifted for structures and 3×3 shifted for energies, which are extrapolated from a Gaussian smearing of 0.2 eV. Each energy had a search for lower electronic states. rev-vdW-DF2's also tested for a magnet, and the other methods have spin only where it found one. Wavenumbers are with the slab held still, so by the reduced mass the stretch of a bond to one of its atoms is too low, by up to about half where that atom is much the lighter. Reactants and products are each at their lowest found, and apart, from runs that aren't among those timed here. Atoms count as bonded within 1.22 times the sum of their covalent radii plus 0.1 Å, and hollows of different stacking aren't told apart.", "search": "The learned potential PET-MAD began 18 scans and 40 guesses with the bonds half made, and refined the lowest, which it also tried at 24 other places. Another learned potential climbed from 32 copies of the lowest tops. DFT tried 1 of the lowest paths, and a lower one may exist. Moves between sites and conformers are taken to be faster than the step. One calculator jumped between all these structures, which is the likely cause of any warning on its trajectory's energy.", "known_errors": ["Against 15 barriers of small molecules on Ru, Rh, Ir and NiAl, derived from measurements (three are those of functionals that match molecular beams, one of them RPBE), the mean absolute error was 0.41 eV (46% of the mean size) in rev-vdW-DF2, 0.50 (55%) in r²SCAN+rVV10, 0.35 (39%) in optB88-vdW and 0.16 (18%) in RPBE. On average rev-vdW-DF2 put the 7 from the gas 0.56 eV (77%) too low, the 5 splittings on the surface 0.29 eV (31%) too low and the 3 recombinations 0.28 eV (22%) too high. In rev-vdW-DF2, 29 differences between them of over 0.2 eV (0.87 on average) were 58% off, and 86% had the right sign. So rev-vdW-DF2 missed our pass mark (0.2 eV and 25%, with differences under 50% off and 85% right in sign). RPBE met it. Trends between faces are barely tested. No measured case had a halogen, a precursor or a large ligand, or was on Mo or a silicide.", "In all 26 whole reactions that were checked against tabulated enthalpies (of metal halides, carbonyls and RuO₄), all four methods put the way from the gaseous precursor to the film too far uphill, by a mean 1.6 to 1.9 eV a molecule (47% to 57% of the mean size). Their spread doesn't show this error, and how it's shared among the steps is unknown.", "A random 162 steps were searched again on PET-MAD alone, about three times as hard and from another seed. In rev-vdW-DF2 its top was over 0.1 eV lower (about 14% of a typical barrier) in 24, and that much higher in 11. Only 10 of the lower ones were converged saddles that lead to the products, and those were at most 0.5 eV lower.", "As a test of the program alone, VASP made r²SCAN+rVV10 single points on the same structures for 1099 steps of smaller fragments without spin. Its barriers differed from our DFT code's by a mean 0.004 eV (0.6% of their mean size), and by at most 0.03."], "outcome": "In DFT a rough band between a minimum of the reactants and one of the products showed no saddle above both, so the top is the highest minimum on it.", "top_above_the_reactants_eV": {"rev-vdW-DF2": 0.12, "r²SCAN+rVV10": 0.19, "optB88-vdW": 0.22, "RPBE": 0.22, "range": "0.10 eV, 53% of their mean size (0.10 eV without RPBE)"}, "reaction_energy_eV": {"rev-vdW-DF2": -1.37, "r²SCAN+rVV10": -1.51, "optB88-vdW": -1.23, "RPBE": -1.32, "range": "0.28 eV, 21% of their mean size (0.28 eV without RPBE)", "signs": "agree"}, "rates": {"about": "By transition-state theory, at kT/h over the highest in free energy of the top and the two sides, with no tunnelling, diffusion or count of equivalent paths. Where two fragments meet, a constant is per site, and is to be multiplied by both coverages. The adsorbate's atoms vibrate harmonically on a rigid slab, with imaginary modes and those under 50 cm⁻¹ raised to that, which understates the entropy of what is loosely bound.", "°C": [200, 300, 400], "forward": {"rev-vdW-DF2_zero_point_change_to_the_top_eV": -0.03, "rev-vdW-DF2_prefactor_over_the_top_at_300_°C_per_s": "2.0e+13", "log10_rate_constant_per_s": {"rev-vdW-DF2": [12.2, 12.5, 12.7], "r²SCAN+rVV10": [11.4, 11.8, 12.1], "optB88-vdW": [11.1, 11.6, 11.9], "RPBE": [11.1, 11.6, 11.9], "range": [1.1, 0.9, 0.8], "range_without_RPBE": [1.1, 0.9, 0.8]}}, "backward": {"rev-vdW-DF2_zero_point_change_to_the_top_eV": -0.02, "rev-vdW-DF2_prefactor_over_the_top_at_300_°C_per_s": "1.8e+13", "log10_rate_constant_per_s": {"rev-vdW-DF2": [-2.4, 0.4, 2.4], "r²SCAN+rVV10": [-4.7, -1.5, 0.8], "optB88-vdW": [-2.1, 0.7, 2.6], "RPBE": [-3.0, -0.1, 2.0], "range": [2.6, 2.2, 1.8], "range_without_RPBE": [2.6, 2.2, 1.8]}}}, "in_rev-vdW-DF2": {"apart": {"Co(CO)2*": "Co to 2 Co and 2 Si", "Co(CO)*": "Co to 4 Co and 6 Si", "CO*": "C to 1 Co"}, "along_the_path": {"before": {"eV_against_the_top_on_the_structures_mesh": 0.0, "parting_Co1–C2_Å": 1.88, "bonded": "Co to 1 Co and 4 Si; C to 1 Co"}, "top": {"eV_against_the_top_on_the_structures_mesh": 0.0, "parting_Co1–C2_Å": 1.88, "bonded": "Co to 1 Co and 4 Si; C to 1 Co"}, "after": {"eV_against_the_top_on_the_structures_mesh": -1.27, "parting_Co1–C2_Å": 3.62, "bonded": "Co to 4 Co and 6 Si; C to 1 Co"}}, "at_the_top": {"bonds_to_the_slab_Å": {"Co1–Si(s)": [2.48, 2.49, 2.56, 2.56], "Co1–Co(s)": [2.55], "C2–Co(s)": [1.96]}, "own_bonds_Å": {"Co1–C2": 1.88, "C2–O3": 1.18, "Co1–C4": 1.76, "C4–O5": 1.15}, "bader_charge_e": -0.28, "bader_charges_e": {"Co1": 0.23, "C2": 0.75, "O3": -1.07, "C4": 0.91, "O5": -1.1}, "work_function_eV": {"clean": 5.09, "with_it": 5.45}, "d_band_centre_of_the_bonded_atoms_when_clean_eV": -1.17, "largest_move_of_a_slab_atom_Å": 0.18, "wavenumbers_cm-1": "44 53 61 91 120 131 205 284 388 390 425 475 511 1829 2000", "structure_Å": "Co1 0.00 0.00 1.03; C2 -1.56 -0.57 1.92; O3 -2.00 -0.73 3.00; C4 0.91 0.32 2.50; O5 1.44 0.51 3.51; Co(s) -2.23 -0.80 0.09; Si(s) -0.38 -2.23 -0.02; Si(s) -1.69 1.48 -0.01; Si(s) 1.95 -1.32 0.02; Si(s) 0.71 2.24 0.02"}}, "run_times": ["a search for a fragment's poses with the learned potential PET-MAD (95 atoms): 1,564 s on 16 vCPUs (AMD EPYC).", "a search for a step's saddles with the learned potential PET-MAD (95 atoms): 1,549 s on 16 vCPUs (AMD EPYC).", "rev-vdW-DF2 search for a saddle and its ends in our DFT code, with the learned potential PET-MAD choosing the steps, 2 runs (95 atoms): 217 to 1,331 s each on 16 vCPUs (AMD EPYC).", "rev-vdW-DF2 relaxation of a slab in our DFT code (90 atoms): 25 s on 16 vCPUs (AMD EPYC).", "rev-vdW-DF2 single point on a slab in our DFT code, with a search for lower electronic states, 3 runs (90 to 95 atoms): 59 to 470 s each on 16 vCPUs (AMD EPYC, Intel Xeon).", "r²SCAN+rVV10 single point on a slab in our DFT code, with a search for lower electronic states, 2 runs (90 to 95 atoms): 132 to 308 s each on 16 vCPUs (AMD EPYC, Intel Xeon).", "optB88-vdW single point on a slab in our DFT code, with a search for lower electronic states, 2 runs (90 to 95 atoms): 154 s each on 16 vCPUs (Intel Xeon).", "RPBE single point on a slab in our DFT code, with a search for lower electronic states, 2 runs (90 to 95 atoms): 38 s each on 16 vCPUs (AMD EPYC).", "searches for saddles and their ends with a learned potential, and not DFT (95 atoms): 40 s on one shared H100.", "rev-vdW-DF2 force constants of an adsorbate by finite differences in our DFT code (95 atoms): 901 s on 16 vCPUs (Intel Xeon)."]}